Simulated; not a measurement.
{"formula": "V3Fe2Ga2", "space_group": "R-3m", "property": "electric field gradients and quadrupole couplings", "method": {"name": "r²SCAN", "program": "dft", "known_error": "In our tests on 74 crystals, none a known magnet or with a U, 83 quadrupole couplings lay typically 10% from the measured ones, but small ones can be far off, and in four salts with nearly degenerate d orbitals Fe's Mössbauer splittings were mostly 1.6 to 3 times too large."}, "notes": ["The gradients are for atoms at rest. Vzz is the tensor's principal value of largest size. A coupling is the size of eQVzz/h, for the isotope's tabulated quadrupole moment Q (Stone, IAEA, INDC(NDS)-0833, 2021). A site's number counts its element's sites in the structure's order.", "The gradients are those of the magnetic state, whose order, uneven filling of the orbitals or slight distortion can give a site a gradient or an asymmetry that the structure's symmetry forbids. Where it makes a site's atoms differ, the largest is given. An NQR line leaves out the hyperfine field of that order, which would split it.", "The remaining notes are on the crystal's structure and ground state.", "r²SCAN puts the magnetic metals Cr, Fe and Co too low in energy beside many of their compounds, so one that has been made can seem unstable, most of all where that element is among its competing phases.", "r²SCAN can give a metal moments that are too large, or that the real one lacks, and can choose the wrong order."], "caution": "Some of these results are doubtful; see the notes after them.", "values": {"sites": {"V1": {"Vzz_1e21_V_per_m2": -0.35, "asymmetry": 0.0, "isotope": "51V", "quadrupole_coupling_size_MHz": 0.44, "highest_NQR_line_MHz": 0.094}, "V2": {"Vzz_1e21_V_per_m2": 0.06, "asymmetry": 0.0, "isotope": "51V", "quadrupole_coupling_size_MHz": 0.08, "highest_NQR_line_MHz": 0.017}, "Fe": {"Vzz_1e21_V_per_m2": 2.28, "asymmetry": 0.0}, "Ga": {"Vzz_1e21_V_per_m2": 4.63, "asymmetry": 0.0, "Vzz_axis": "along c (along its bonds to Fe and Ga)", "isotope": "69Ga", "quadrupole_coupling_size_MHz": 19.1, "highest_NQR_line_MHz": 9.57}}}, "structure": {"cell": {"a": 4.186, "c": 17.832}, "sites": [["V", "3a", 0, 0, 0], ["V", "6c", 0, 0, 0.1485], ["Fe", "6c", 0, 0, 0.2825], ["Ga", "6c", 0, 0, 0.4235]], "relaxed_in": "r²SCAN", "starting_structure": "a calculated one from the Alexandria database"}, "ground_state": {"method": "r²SCAN", "program": "dft", "energy_above_hull_meV_per_atom": 66, "magnetic_order": "antiferromagnetic"}, "notes_on_the_results": {"notes": ["By Löwdin's projections, Ga's p orbital along the axis of Vzz holds 0.86 electrons, and the two across it 0.98 each on average. These counts move charge from anions to cations, so they compare only between sites with like neighbours, and to about 0.03 electron. In our tests an imbalance of under 0.2 electron followed the gradient poorly.", "At V1, V2 and Fe, a coarser mesh of k-points may change the gradient by up to a quarter, or by 0.04 × 10²¹ V/m² where it is small."]}, "run_times": {"this_property": ["r²SCAN single point with electric field gradients, 2 runs (14 atoms, spin-polarised): 26 s (675 k-points) and 45 s (1,323 k-points) on 16 vCPUs (AMD EPYC).", "r²SCAN single point (14 atoms, 675 k-points, spin-polarised): 31 s on 16 vCPUs (AMD EPYC).", "Together these used 27 vCPU-minutes."]}}